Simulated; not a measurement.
{"series": "A free film of polar orthorhombic (Pca2₁) Hf0.5Zr0.5O2 with (111) faces, 2 layers of cations thick, at its crystal's own lattice, with both faces ended alike", "what_changes": "the ending", "about": "These values are gathered from the members' own records, and the series may have further members that aren't given here. A pair of members is compared in the methods that have both. The methods disagree on it if two put it in opposite orders, each by more than any stated margin, and it's otherwise too close to tell if one is within that margin. Signs are counted likewise. A percentage is null where the mean size is within the margin. Agreement between methods doesn't show that they're right.", "quantities": [{"quantity": "the film's gap, in eV", "methods_and_checks": [{"for": ["bare"], "about": "Single points, in VASP unless another code is named, on r²SCAN+rVV10 structures that the learned potential PET-MAD searched, at 0 K with static nuclei. One-shot HSE06 is HSE06's energy and levels on r²SCAN+rVV10's orbitals, without self-consistency. The crystals' ionisation energies in HSE06, one-shot or self-consistent, against 9 from photoemission on oxides and GaN: 7% off on average (our mark is 10%), and 3 are too large in size; the changes between them are 71% off (mark 50%), and 24 of 27 go the right way. This missed our marks. A search with twice the effort, from another seed, found a lower form, by over 0.02 J/m², in 0 of 40 bare films that keep their phase. The largest gain was 0.00 J/m², or 0% of their mean surface energy. The records give the forms so found, but a film with no such start may have missed as much. One-shot gaps are wider than self-consistent ones by 10% in TiO2, 32% in CeO2, and within 5% of them in our other compounds that had both."}, {"for": ["4 × (H2O taken up) on each face"], "about": "Single points, in VASP unless another code is named, on r²SCAN+rVV10 structures that the learned potential PET-MAD searched, at 0 K with static nuclei. One-shot HSE06 is HSE06's energy and levels on r²SCAN+rVV10's orbitals, without self-consistency. The crystals' ionisation energies in HSE06, one-shot or self-consistent, against 9 from photoemission on oxides and GaN: 7% off on average (our mark is 10%), and 3 are too large in size; the changes between them are 71% off (mark 50%), and 24 of 27 go the right way. This missed our marks. A search with twice the effort, from another seed, found a lower form, by over 0.02 J/m², in 3 of 34 films with an ending or moved ions that keep their phase. The largest gain was 0.09 J/m², or 8% of their mean surface energy. The records give the forms so found, but a film with no such start may have missed as much. With hydrogen on the faces, the levels depend on which of several nearly tied arrangements is lowest. In 33 of our first 94 watered films with several forms, those within 0.1 eV of each other differed by over 0.5 eV in the vacuum's step, and by up to 1.9 eV, or 30% of an ionisation energy. One-shot gaps are wider than self-consistent ones by 10% in TiO2, 32% in CeO2, and within 5% of them in our other compounds that had both."}, {"for": ["4 × (O replaced by 2 F) on each face"], "about": "Single points, in VASP unless another code is named, on r²SCAN+rVV10 structures that the learned potential PET-MAD searched, at 0 K with static nuclei. One-shot HSE06 is HSE06's energy and levels on r²SCAN+rVV10's orbitals, without self-consistency. The crystals' ionisation energies in HSE06, one-shot or self-consistent, against 9 from photoemission on oxides and GaN: 7% off on average (our mark is 10%), and 3 are too large in size; the changes between them are 71% off (mark 50%), and 24 of 27 go the right way. This missed our marks. A search with twice the effort, from another seed, found a lower form, by over 0.02 J/m², in 3 of 34 films with an ending or moved ions that keep their phase. The largest gain was 0.09 J/m², or 8% of their mean surface energy. The records give the forms so found, but a film with no such start may have missed as much. One-shot gaps are wider than self-consistent ones by 10% in TiO2, 32% in CeO2, and within 5% of them in our other compounds that had both."}], "members": [{"member": "bare", "note": "Its faces have over 11 μC/cm² of uncancelled charge. Its polar shift is only rough, and can be off by up to 40% of the crystal's. It's taken from its middle cations' bonded anions alone, as the film is too thin or too rearranged for their whole cages.", "r²SCAN+rVV10": 3.99, "one-shot HSE06": 5.2, "HSE06": 5.06}, {"member": "4 × (H2O taken up) on each face", "note": "Its faces have over 11 μC/cm² of uncancelled charge. Its polar shift is only rough, and can be off by up to 40% of the crystal's. It's taken from its middle cations' bonded anions alone, as the film is too thin or too rearranged for their whole cages. Some of its molecules are on no cation, and its levels depend on how those are turned, so they aren't compared."}, {"member": "4 × (O replaced by 2 F) on each face", "note": "Its faces have over 11 μC/cm² of uncancelled charge. It was cut through a plane of cations, which left at least one face grooved or stepped, with its outer plane only partly filled. Its layers here are equal groups of cations in order of their heights as cut, and one may span two planes. It's so thin that our marks say little about its phase. It lies on another cut of the crystal than the one that breaks the fewest bonds, on which it ended higher or left its phase. Like films may lie on either cut, and a difference between them can be mainly due to that. The bare film that its change counts from lies on another cut of the crystal, so that change includes rearranging the film from one cut to the other. Its polar shift is only rough, and can be off by up to 40% of the crystal's. It's taken from its middle cations' bonded anions alone, as the film is too thin or too rearranged for their whole cages.", "r²SCAN+rVV10": 5.47, "one-shot HSE06": 6.77, "HSE06": 6.67}], "agreement": {"margin": 0.05, "all methods": {"on_each_member's_sign": {"agree": 2, "disagree": 0}, "on_each_pair's_order": {"agree": 1, "disagree": 0}}, "one-shot HSE06 against r²SCAN+rVV10": {"on_each_member's_sign": {"agree": 2, "disagree": 0}, "on_each_pair's_order": {"agree": 1, "disagree": 0}, "mean_difference": 1.25, "mean_absolute_difference_as_percent_of_the_mean_size": 26.5, "mean_absolute_difference_in_changes_between_members_as_percent_of_their_mean_size": 6.1}, "HSE06 against r²SCAN+rVV10": {"on_each_member's_sign": {"agree": 2, "disagree": 0}, "on_each_pair's_order": {"agree": 1, "disagree": 0}, "mean_difference": 1.13, "mean_absolute_difference_as_percent_of_the_mean_size": 24.0, "mean_absolute_difference_in_changes_between_members_as_percent_of_their_mean_size": 8.8}}}, {"quantity": "the vacuum's level beside the polarisation's negative face, over that beside its positive one, in eV", "methods_and_checks": [{"for": ["bare"], "about": "Single points, in VASP unless another code is named, on r²SCAN+rVV10 structures that the learned potential PET-MAD searched, at 0 K with static nuclei. One-shot HSE06 is HSE06's energy and levels on r²SCAN+rVV10's orbitals, without self-consistency. It hasn't been checked against measurements. A search with twice the effort, from another seed, found a lower form, by over 0.02 J/m², in 0 of 40 bare films that keep their phase. The largest gain was 0.00 J/m², or 0% of their mean surface energy. The records give the forms so found, but a film with no such start may have missed as much."}, {"for": ["4 × (O replaced by 2 F) on each face"], "about": "Single points, in VASP unless another code is named, on r²SCAN+rVV10 structures that the learned potential PET-MAD searched, at 0 K with static nuclei. One-shot HSE06 is HSE06's energy and levels on r²SCAN+rVV10's orbitals, without self-consistency. It hasn't been checked against measurements. A search with twice the effort, from another seed, found a lower form, by over 0.02 J/m², in 3 of 34 films with an ending or moved ions that keep their phase. The largest gain was 0.09 J/m², or 8% of their mean surface energy. The records give the forms so found, but a film with no such start may have missed as much."}], "members": [{"member": "bare", "note": "Its faces have over 11 μC/cm² of uncancelled charge. Its polar shift is only rough, and can be off by up to 40% of the crystal's. It's taken from its middle cations' bonded anions alone, as the film is too thin or too rearranged for their whole cages.", "r²SCAN+rVV10": 0.76, "r²SCAN": 0.76, "PBEsol": 0.7, "LDA": 0.7}, {"member": "4 × (O replaced by 2 F) on each face", "note": "Its faces have over 11 μC/cm² of uncancelled charge. It was cut through a plane of cations, which left at least one face grooved or stepped, with its outer plane only partly filled. Its layers here are equal groups of cations in order of their heights as cut, and one may span two planes. It's so thin that our marks say little about its phase. It lies on another cut of the crystal than the one that breaks the fewest bonds, on which it ended higher or left its phase. Like films may lie on either cut, and a difference between them can be mainly due to that. The bare film that its change counts from lies on another cut of the crystal, so that change includes rearranging the film from one cut to the other. Its polar shift is only rough, and can be off by up to 40% of the crystal's. It's taken from its middle cations' bonded anions alone, as the film is too thin or too rearranged for their whole cages.", "r²SCAN+rVV10": 0.11, "r²SCAN": 0.11, "PBEsol": 0.1, "LDA": 0.1}], "agreement": {"margin": 0.05, "all methods": {"on_each_member's_sign": {"agree": 2, "disagree": 0}, "on_each_pair's_order": {"agree": 1, "disagree": 0}}, "r²SCAN against r²SCAN+rVV10": {"on_each_member's_sign": {"agree": 2, "disagree": 0}, "on_each_pair's_order": {"agree": 1, "disagree": 0}, "mean_difference": 0.0, "mean_absolute_difference_as_percent_of_the_mean_size": 0.0, "mean_absolute_difference_in_changes_between_members_as_percent_of_their_mean_size": 0.0}, "PBEsol against r²SCAN+rVV10": {"on_each_member's_sign": {"agree": 2, "disagree": 0}, "on_each_pair's_order": {"agree": 1, "disagree": 0}, "mean_difference": -0.035, "mean_absolute_difference_as_percent_of_the_mean_size": 8.0, "mean_absolute_difference_in_changes_between_members_as_percent_of_their_mean_size": 7.7}, "LDA against r²SCAN+rVV10": {"on_each_member's_sign": {"agree": 2, "disagree": 0}, "on_each_pair's_order": {"agree": 1, "disagree": 0}, "mean_difference": -0.035, "mean_absolute_difference_as_percent_of_the_mean_size": 8.0, "mean_absolute_difference_in_changes_between_members_as_percent_of_their_mean_size": 7.7}}}, {"quantity": "the polar shift in the film's middle, as a percentage of the crystal's", "methods_and_checks": [{"for": ["bare"], "about": "Single points, in VASP unless another code is named, on r²SCAN+rVV10 structures that the learned potential PET-MAD searched, at 0 K with static nuclei. One-shot HSE06 is HSE06's energy and levels on r²SCAN+rVV10's orbitals, without self-consistency. It hasn't been checked against measurements. A search with twice the effort, from another seed, found a lower form, by over 0.02 J/m², in 0 of 40 bare films that keep their phase. The largest gain was 0.00 J/m², or 0% of their mean surface energy. The records give the forms so found, but a film with no such start may have missed as much."}, {"for": ["4 × (H2O taken up) on each face"], "about": "Single points, in VASP unless another code is named, on r²SCAN+rVV10 structures that the learned potential PET-MAD searched, at 0 K with static nuclei. One-shot HSE06 is HSE06's energy and levels on r²SCAN+rVV10's orbitals, without self-consistency. It hasn't been checked against measurements. A search with twice the effort, from another seed, found a lower form, by over 0.02 J/m², in 3 of 34 films with an ending or moved ions that keep their phase. The largest gain was 0.09 J/m², or 8% of their mean surface energy. The records give the forms so found, but a film with no such start may have missed as much. With hydrogen on the faces, the levels depend on which of several nearly tied arrangements is lowest. In 33 of our first 94 watered films with several forms, those within 0.1 eV of each other differed by over 0.5 eV in the vacuum's step, and by up to 1.9 eV, or 30% of an ionisation energy."}, {"for": ["4 × (O replaced by 2 F) on each face"], "about": "Single points, in VASP unless another code is named, on r²SCAN+rVV10 structures that the learned potential PET-MAD searched, at 0 K with static nuclei. One-shot HSE06 is HSE06's energy and levels on r²SCAN+rVV10's orbitals, without self-consistency. It hasn't been checked against measurements. A search with twice the effort, from another seed, found a lower form, by over 0.02 J/m², in 3 of 34 films with an ending or moved ions that keep their phase. The largest gain was 0.09 J/m², or 8% of their mean surface energy. The records give the forms so found, but a film with no such start may have missed as much."}], "members": [{"member": "bare", "note": "Its faces have over 11 μC/cm² of uncancelled charge. Its polar shift is only rough, and can be off by up to 40% of the crystal's. It's taken from its middle cations' bonded anions alone, as the film is too thin or too rearranged for their whole cages."}, {"member": "4 × (H2O taken up) on each face", "note": "Its faces have over 11 μC/cm² of uncancelled charge. Its polar shift is only rough, and can be off by up to 40% of the crystal's. It's taken from its middle cations' bonded anions alone, as the film is too thin or too rearranged for their whole cages. Some of its molecules are on no cation, and its levels depend on how those are turned, so they aren't compared."}, {"member": "4 × (O replaced by 2 F) on each face", "note": "Its faces have over 11 μC/cm² of uncancelled charge. It was cut through a plane of cations, which left at least one face grooved or stepped, with its outer plane only partly filled. Its layers here are equal groups of cations in order of their heights as cut, and one may span two planes. It's so thin that our marks say little about its phase. It lies on another cut of the crystal than the one that breaks the fewest bonds, on which it ended higher or left its phase. Like films may lie on either cut, and a difference between them can be mainly due to that. The bare film that its change counts from lies on another cut of the crystal, so that change includes rearranging the film from one cut to the other. Its polar shift is only rough, and can be off by up to 40% of the crystal's. It's taken from its middle cations' bonded anions alone, as the film is too thin or too rearranged for their whole cages."}]}]}